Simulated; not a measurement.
{"formula": "Nd3NiGa10", "space_group": "Pmmm", "property": "orbital make-up of the electronic states", "method": {"name": "r²SCAN, with Löwdin's projections of the states", "program": "our DFT code", "known_error": "In our tests on 61 crystals, our DFT code and VASP agreed within 0.05 eV on a centre and 1 point on a share nine times in ten, but another choice of orbitals often changes a share by 10 to 60% of itself, and typically moves a centre by 0.1 eV, or by 0.3 for an early metal's d and 0.7 for a metal's p."}, "notes": ["Our DFT code projects the states on free atoms' orbitals, made orthogonal by Löwdin's method, and our own script averages over energy, so counts and shares are approximate.", "A shell's centre is the mean energy of the middle 80% of its filled states, over all its element's atoms, and its marks are the means around their 10% and 90% points. Its count includes its share of the bonds, so a formally empty shell has one too.", "Energies are from the Fermi level, and states are counted down to −12 eV, or −17 for Nd 5d, Ga 4s and Ga 4p. A shell may have gaps between its marks, so its centre is a mean and needn't be a level. Weight in a distant band can pull a mark far out, and the centre too.", "Densities of states are of both spins, and are converged to about 5%, except beside narrow peaks and in dips. Those at the Fermi level are averaged over about 0.1 eV, so beside a steep edge they take in its tail.", "The rest of the states lies in shells that aren't named, such as most elements' outer s, or in no orbital, as between the atoms. Most metals' empty p shells aren't projected on, so their neighbours' counts and shares take in part of that weight.", "The d shell of Nd is wide enough to take in part of the neighbours' states, so its weight in the filled states and at the Fermi level can be too high.", "The remaining notes are on the crystal's structure and ground state.", "Nd is calculated as trivalent, with its 4f electrons held in the core, so their moment and levels are left out. Its PAW file is pslibrary's, regenerated with an added f projector that was set by agreement with VASP."], "structure": {"cell": {"a": 4.246, "b": 4.251, "c": 15.168}, "sites": [["Nd", "1a", 0, 0, 0], ["Nd", "2s", 0.5, 0, 0.2513], ["Ni", "1d", 0.5, 0, 0.5], ["Ga", "2q", 0, 0, 0.4158], ["Ga", "2r", 0, 0.5, 0.1578], ["Ga", "2r", 0, 0.5, 0.3168], ["Ga", "2t", 0.5, 0.5, 0.0806], ["Ga", "2t", 0.5, 0.5, 0.4154]], "relaxed_in": "r²SCAN", "starting_structure": "a calculated one from the Materials Project"}, "values": {"filled_shells": {"Nd 5d": {"electrons_per_atom": 2.2, "centre_eV": -2.24, "lower_mark_eV": -7.1, "upper_mark_eV": -0.4}, "Ni 3d": {"electrons_per_atom": 8.9, "centre_eV": -2.33, "lower_mark_eV": -3.6, "upper_mark_eV": -1.4}, "Ga 4s": {"electrons_per_atom": 1.0, "centre_eV": -7.09, "lower_mark_eV": -10.0, "upper_mark_eV": -3.3}, "Ga 4p": {"electrons_per_atom": 2.2, "centre_eV": -3.34, "lower_mark_eV": -8.1, "upper_mark_eV": -0.8}}, "states_at_the_fermi_level_per_eV_per_atom": 0.24, "mean_states_per_eV_per_atom_in_ranges_from_the_fermi_level": {"−1.5 to 0 eV": 0.46, "−0.3 to 0 eV": 0.24, "0 to 0.3 eV": 0.29, "0 to 1.5 eV": 0.27}, "shares_at_the_fermi_level_percent": {"Nd 5d": 44, "Ga 4p": 41, "Ga 4s": 6, "Ni 3d": 6, "the rest": 3}, "states_at_the_fermi_level_per_eV_per_atom_of_its_element": {"Nd 5d": 0.5, "Ni 3d": 0.2, "Ga 4s": 0.02, "Ga 4p": 0.14}}, "ground_state": {"method": "r²SCAN", "program": "our DFT code", "energy_above_hull_meV_per_atom": 0, "magnetic_order_without_4f_moments": "none"}, "notes_on_the_results": {"notes": ["Within 1.5 eV of the Fermi level the density of states, per eV and atom and averaged over about 0.1 eV, is highest (0.62) at −1.35 eV. Within 1.5 eV of the Fermi level it is lowest (0.14) at +0.85 eV."]}, "run_times": {"this_property": ["Our DFT code, r²SCAN single point with density of states (14 atoms, 216 k-points, 1,280-point k-mesh for the density of states): 64 s on 16 vCPUs (AMD EPYC)."]}}